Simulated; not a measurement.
{"material": "Pm-3n Nb₃Au(111) on Fm-3m Pd(111)", "family": "joints between two conductors", "design": {"substrate": "Pd", "film": "Nb3Au", "fit": 1}, "method": "One abrupt interface between two stoichiometric slabs in vacuum, at 0 K, with the film strained to the substrate. Indices are on the axes of each space group's standard setting. Each crystal was relaxed beforehand in r²SCAN+rVV10 in VASP. The learned potential PET-MAD ranked its faces and endings, and with D3 chose the arrangement, and but for magnetic metals and some other magnets set the film's thinning and inner displacements and each slab's far face, which DFT holds as they are. r²SCAN+rVV10 in our DFT code (PAW, 480 eV, dipole correction) relaxed up to 6 Å on each side of the interface, and the same atoms of each slab alone, for up to three pairs of endings. The values are those of the pair with the highest work of separation less the cost of its two cuts, which is the potential's less what the bare slabs gain in DFT.", "check_against_measurements": {"summary": "The works were compared with published values for 30 pairs. The 6 pairs of solid elements, whose values rest on estimated surface energies, were 0.27 J/m² off (root mean square), but the 24 of a metal on a carbide, nitride or boride, mostly measured as liquid drops and then raised by 28% (the median by which the solid metals' calculated surface energies exceed their liquids' measured surface tensions), were 1.3 J/m² too high on average, and their differences hardly beat predicting none (1.15 against 1.26 J/m²). The work functions of 41 faces, nearly all of elements, were 0.31 eV off, and 0.11 eV too low on average. Works between other compounds, and the distance, are unchecked. About a fifth of the library was added after this comparison: most of its magnets, ordered alloys and semimetals, every crystal of over 24 atoms, and those with Pr, Nd or a noble gas.", "properties": {"work of separation": {"bar": "missed, with an error in a change of 1.18 J/m², against a bar of 0.45 and 1.44 for predicting no change", "least_change_taken_as_resolved": "1.45 J/m²"}, "contact potential": {"bar": "missed, with an error in a change of 0.41 eV, against a bar of 0.30 and 0.82 for predicting no change", "least_change_taken_as_resolved": "0.45 eV"}}}, "warnings": ["Nothing tests whether the two crystals would react, or whether this interface could be grown. Other faces, endings or oxygen contents can give very different values."], "caution": "Some of these results are doubtful; see the notes after them.", "substrate": {"formula": "Pd", "space_group": "Fm-3m", "lattice_lengths_A": [3.897, 3.897, 3.897], "face": "(111)", "cells_in_the_ending": 1, "outer_planes_before_relaxing": "Pd, Pd at 2.3 Å", "bare_work_function_eV": 5.33}, "film": {"formula": "Nb3Au", "space_group": "Pm-3n", "lattice_lengths_A": [5.203, 5.203, 5.203], "face": "(111)", "cells_in_the_ending": 1, "outer_planes_before_relaxing": "Nb₃, Au at 0.8 Å, Nb₃ at 1.5 Å, Au at 2.3 Å", "note": "The lattice lengths are the unstrained crystal's, and the bare levels the strained film's.", "bare_work_function_eV": 3.96}, "fit": "1 cell of Nb₃Au(111) on 7 of Pd(111), with [1-10] along [2-31], in 46.0 Å² and 74 atoms; the film is strained by −0.9% and −0.9% in the plane and +1.5% along its normal", "values": {"work_of_separation_J_per_m2": 4.66, "shortest_distance_across_A": 2.53, "contact_potential_eV": -1.37}, "standard_errors": {}, "definitions": {"work_of_separation_J_per_m2": "The energy to part the interface into two relaxed slabs, with the film still strained.", "shortest_distance_across_A": "The shortest distance between an atom of the substrate and one of the film.", "contact_potential_eV": "The film's work function less the substrate's, on the bare faces that join."}, "search": ["the learned potential PET-MAD, with D3's dispersion, relaxed 64 placings of 2 pairs of endings, and has a work of separation of 5.02 J/m² for this one", "Nb₃Au ends, before relaxing and in one cell of its face, in Nb₃, Au at 0.8 Å, Nb₃ at 1.5 Å, Au at 2.3 Å"], "other_endings": ["in the same DFT with Nb₃Au ending in Au, Nb₃ at 0.8 Å, Au at 1.5 Å, Nb₃ at 2.3 Å, which ranks 0.41 J/m² behind: contact potential −1.21 eV and work of separation 4.25 J/m² (its joined cell's furthest atom, of Au, moved 0.48 Å)"], "bonding": "shortest distance across 2.53 Å (Nb–Pd, the film's atom first); contacts within 1.17 times their covalent radii and 0.7 Å of both atoms' shortest: Nb–Pd 32.6 per nm² at 2.53–3.09 Å, Au–Pd 6.5 per nm² at 2.99 Å", "structure": {"cell_A": [[-1.378, 7.16, 0.0], [-5.512, -4.773, 0.0], [0.0, 0.0, 38.4]], "symbols": "Pd Pd Pd Pd Pd Pd Pd Pd Pd Pd Pd Pd Pd Pd Pd Pd Pd Pd Pd Pd Pd Pd Pd Pd Pd Pd Pd Pd Pd Pd Pd Pd Pd Pd Pd Pd Pd Pd Pd Pd Pd Pd Au Nb Nb Nb Au Nb Nb Nb Au Nb Nb Nb Au Nb Nb Nb Au Nb Nb Nb Au Nb Nb Nb Au Nb Nb Nb Au Nb Nb Nb", "substrate_atoms": 42, "positions_from_the_learned_potential_A": [[-2.75, -1.59, 7.14], [-4.13, -0.8, 9.4], [-5.51, 0.0, 11.62], [-2.75, -1.59, 13.85], [-4.13, -0.8, 16.09], [-4.08, -2.48, 18.37], [-4.13, 0.8, 7.14], [-5.51, 1.59, 9.4], [0.0, 0.0, 11.62], [-4.13, 0.8, 13.85], [-5.51, 1.6, 16.09], [-5.54, -0.02, 18.34], [-1.38, 0.8, 7.14], [-2.75, 1.59, 9.4], [-4.13, 2.39, 11.62], [-1.38, 0.79, 13.85], [-2.75, 1.6, 16.09], [-2.72, -0.02, 18.33], [-2.75, 3.18, 7.14], [-4.13, 3.97, 9.4], [-4.13, -2.39, 11.62], [-2.75, 3.19, 13.85], [-4.11, 4.0, 16.12], [-4.12, 2.43, 18.34], [-5.51, 3.18, 7.14], [-5.51, -3.19, 9.4], [-1.38, 2.39, 11.62], [-5.51, 3.19, 13.85], [-5.51, -3.18, 16.08], [-0.1, 0.01, 18.37], [-5.51, -1.59, 7.14], [-1.38, 3.97, 9.4], [-2.76, 4.77, 11.62], [-5.51, -1.59, 13.85], [-1.4, 3.99, 16.12], [-1.31, 2.48, 18.37], [-1.38, 5.57, 7.14], [-1.38, -0.8, 9.4], [-2.76, 0.0, 11.62], [-1.37, 5.57, 13.85], [-1.37, -0.82, 16.12], [-2.75, 4.77, 19.42], [-4.12, 0.8, 31.26], [-1.16, 4.07, 30.58], [-4.15, 3.76, 30.58], [-1.55, -0.66, 30.58], [-5.5, -3.18, 30.05], [-5.94, 1.3, 29.21], [-2.77, 2.12, 29.21], [-3.66, -1.03, 29.21], [-2.75, 4.77, 28.3], [-5.19, 3.37, 27.76], [-1.36, 0.43, 27.76], [-5.82, -1.42, 27.76], [-4.12, 0.79, 26.97], [-3.11, -1.79, 26.16], [-1.36, 5.98, 26.16], [-2.39, 2.96, 26.16], [-5.5, -3.19, 25.45], [-2.38, 0.2, 24.72], [-5.51, -0.42, 24.72], [-4.48, 2.6, 24.72], [-2.74, 4.77, 23.92], [-1.68, 2.23, 23.14], [-4.11, -2.04, 23.15], [-6.59, 2.2, 23.15], [-4.12, 0.79, 22.58], [-1.08, 4.23, 21.57], [-4.05, 3.6, 21.58], [-1.73, -0.68, 21.58], [-5.5, -3.18, 20.92], [-5.72, 1.55, 20.35], [-2.67, 1.8, 20.35], [-3.98, -0.96, 20.35]], "relaxed_positions_A": [[-2.75, -1.59, 7.14], [-4.13, -0.8, 9.4], [-5.51, 0.0, 11.62], [-2.75, -1.59, 13.87], [-4.13, -0.8, 16.11], [-4.08, -2.47, 18.4], [-4.13, 0.8, 7.14], [-5.51, 1.59, 9.4], [0.0, 0.0, 11.62], [-4.13, 0.79, 13.86], [-5.51, 1.6, 16.11], [-5.55, -0.01, 18.35], [-1.38, 0.8, 7.14], [-2.75, 1.59, 9.4], [-4.13, 2.39, 11.62], [-1.38, 0.79, 13.87], [-2.75, 1.59, 16.1], [-2.72, -0.03, 18.34], [-2.75, 3.18, 7.14], [-4.13, 3.97, 9.4], [-4.13, -2.39, 11.62], [-2.76, 3.18, 13.86], [-4.11, 4.01, 16.13], [-4.12, 2.43, 18.34], [-5.51, 3.18, 7.14], [-5.51, -3.19, 9.4], [-1.38, 2.39, 11.62], [-5.51, 3.18, 13.87], [-5.51, -3.18, 16.1], [-0.09, 0.01, 18.4], [-5.51, -1.59, 7.14], [-1.38, 3.97, 9.4], [-2.76, 4.77, 11.62], [-5.52, -1.59, 13.87], [-1.41, 3.98, 16.14], [-1.31, 2.47, 18.39], [-1.38, 5.57, 7.14], [-1.38, -0.8, 9.4], [-2.76, 0.0, 11.62], [-1.38, 5.57, 13.87], [-1.36, -0.83, 16.14], [-2.75, 4.77, 19.6], [-4.12, 0.81, 31.37], [-1.16, 4.07, 30.69], [-4.15, 3.77, 30.69], [-1.55, -0.65, 30.69], [-5.5, -3.18, 30.16], [-5.94, 1.31, 29.32], [-2.77, 2.12, 29.32], [-3.66, -1.03, 29.32], [-2.75, 4.77, 28.41], [-5.19, 3.37, 27.87], [-1.36, 0.44, 27.87], [-5.82, -1.41, 27.87], [-4.12, 0.8, 27.08], [-3.11, -1.79, 26.27], [-1.36, 5.99, 26.28], [-2.39, 2.97, 26.27], [-5.5, -3.18, 25.56], [-2.36, 0.2, 24.81], [-5.52, -0.43, 24.8], [-4.48, 2.63, 24.81], [-2.74, 4.78, 24.01], [-1.69, 2.2, 23.24], [-4.13, -2.01, 23.24], [-6.55, 2.21, 23.24], [-4.12, 0.8, 22.68], [-1.03, 4.19, 21.74], [-4.11, 3.59, 21.75], [-1.71, -0.61, 21.74], [-5.5, -3.18, 20.93], [-5.68, 1.51, 20.38], [-2.73, 1.79, 20.38], [-3.96, -0.91, 20.38]], "largest_force_eV_per_A": 0.013}, "notes_on_the_results": {"warnings": ["The joined cell has rearranged, moving an atom of Pd in Pd by 1.2 Å, and another search could end elsewhere."]}, "run_times": ["structure search with the learned potential PET-MAD and D3 (74 atoms): 162 s on 16 vCPUs (AMD EPYC).", "r²SCAN+rVV10 relaxation of a slab in our DFT code, 5 runs (32 to 74 atoms): 55 to 1,203 s each on 16 vCPUs (AMD EPYC, Intel Xeon).", "r²SCAN+rVV10 single point of a slab in our DFT code, 5 runs (32 to 74 atoms): 36 to 288 s each on 16 vCPUs (AMD EPYC, Intel Xeon)."]}